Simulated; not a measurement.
{"title": "Selective deposition: binding and first reactions of PhCOOH [benzoic acid] on methylated amorphous SiO₂ (a model of SiOCH), with 2.8 Si–CH₃ and 1.4 OH per nm²", "notation": "A star marks what is bound to the surface.", "series": [{"series": "Selective deposition: PhCOOH [benzoic acid] on each surface", "what_changes": "the surface"}, {"series": "Selective deposition: each inhibitor on methylated amorphous SiO₂ (a model of SiOCH), with 2.8 Si–CH₃ and 1.4 OH per nm²", "what_changes": "the inhibitor"}], "method": {"slab": "The slab was cut from a glass that the learned potential PET-MAD-S 1.6 quenched from the melt, and that r²SCAN+rVV10 relaxed to zero stress. Its lower part is held, and the cut bonds there are capped with H or OH. That potential chose which silanols to condense, and CH₃ then took the place of four of the six OH that were left. One OH lies in the open, and the other is sheltered, on a Si that also bears a CH₃. r²SCAN+rVV10 relaxed that, and found none of a learned potential's annealed forms lower. For this record DFT relaxed all but the 34 held atoms of the slab's 109 (Si₂₉C₄H₂₀O₅₆), in a periodic cell of 12.05 by 12.04 Å at 91° (1.45 nm²) that is 32.5 Å high.", "dft": "Plane-wave PAW DFT, with a cutoff of 540 eV (around which the plane waves fade out), the Γ point alone, Gaussian smearing of 0.01 eV and a dipole correction. Each gas is one molecule in a box, at the same cutoff. Structures were converged on r²SCAN+rVV10's own forces, to 0.03 eV/Å unless a doubt says otherwise, by our optimiser, in which a learned potential only chooses the next point. Each energy is then a single point with a search for lower electronic states, magnetic ones included. The values in HSE06-D3(BJ), optB88-vdW, rev-vdW-DF2 and ωB97M-V are such single points on r²SCAN+rVV10's structures, and not those methods' own minima or saddles.", "search_for_poses": "Poses of the whole molecule were proposed by the learned potential PET-MAD-S 1.6.0 and another learned potential, from 240 starts and by brief heating. DFT relaxed 6 of the lowest. The bound state is the lowest that stayed whole, of those and of the reactions' own starts, and a lower one may exist.", "search_for_reactions": "The sorts of reaction were chosen by rule, from the molecule's groups and the face's sites. Each was searched with the potential PET-MAD (PET-MAD-S 1.6, learned from r²SCAN without spin), with D3(BJ) added, from many docked starts at a few sites of each kind and from the lowest poses, by climbing from half-made bonds and by driving them. A second search with a learned potential proposed further paths. DFT followed the likeliest paths of the likeliest sorts, going by their tops and by how firmly their products are held. A product is its own path's, and a lower one may lie at another site. A saddle has a negative curvature in DFT, and was followed down on both sides. No barrier was searched for between the gas, the bound state and a path's own start. A lower path, or another reaction altogether, may exist.", "warnings": "The optimiser's points go through the program's interface for dynamics, which can warn of a trajectory's energy whenever the search jumps to an unrelated structure. A real change of electronic state at a given structure shows against its single point, and is then listed as a doubt.", "states": "All of these are r²SCAN+rVV10's, unless a key names another method. An atom's number is its place in the cell, and a bonded neighbour is any atom within about 1.3 times the sum of the covalent radii, which at a saddle can be a mere contact. Energies count from the surface before the step, with any arriving gas far away. An imaginary wavenumber is from DFT's curvature along a direction that the optimiser's model gave, so its size is a lower limit. A slab's gap and edges are those of the whole thin slab at its k-points, surface states and underside included, so they aren't the material's own. Where a molecule has no bound empty level, its LUMO is a state of its box. The dipole is the whole cell's, and is positive where its positive end is on top. Lists of vibrations hold the other atoms still, and so can give a smaller imaginary one. Positions are those of the molecule and the atoms that hold it, with the vacuum along +z."}, "known_errors": ["This method's transition states missed our check against measurements: r²SCAN+rVV10 put 18 of 19, mostly of small molecules on silicon and metals, lower against the gas than experiments do, and was off by 0.38 eV on average (76% of their mean size, or 3.7 decades in a rate at 250 °C), and rev-vdW-DF2 by 0.30 eV (59%). A second check judged r²SCAN+rVV10's mean errors by pass marks that we fixed beforehand. Its measurements are mostly of small molecules, and its desorptions mostly of weakly bound ones, near 200 K. The 55 free-energy barriers to desorption from metals were 22% off, mostly too high, which passes, but is no better than guessing one value for all (rev-vdW-DF2 was 30% off, mostly too low, and misses). Without Au and Ag r²SCAN+rVV10's error is 32%, which would miss. The 31 on bare oxides and graphite were 18% off, which passes (rev-vdW-DF2 was 29% off, and misses). The 20 prefactors of desorption were 1.5 decades off, mostly too high, which only just passes, but is no better than guessing one value for all. The 16 free-energy barriers to a first reaction on metals were 26% off, mostly too low, which misses (rev-vdW-DF2 was 26% off, mostly too low, and misses). The 14 free-energy barriers to a layer's decomposition on metals were 51% off, mostly too high, which misses, and is no better than guessing one value for all (rev-vdW-DF2 was 50% off, and misses). The worst was four times too high, in a perfect layer that left its fragments no free site, and 3 more layers gave no value. The 10 chances that a precursor reacts at a collision were 4.2 decades off, too high in 8, which misses, and is no better than guessing one value for all (rev-vdW-DF2 was 4.0 decades off, too high in 8, and misses). About half of those references are our estimates from the dose that saturates a face, whereas the calculation is for its best site. The 12 chances that H₂ or CH₄ reacts at a collision with a metal were 1.6 decades off, too high in 12, which passes (rev-vdW-DF2 was 1.0 decades off, too high in 10, and passes). The 43 full layers' densities were 27% off, which misses. On metals the outcome was right for 42 of 43 molecules that react on heating, and 18 of 27 that leave whole, which misses. Another 5 of its slowest cases hadn't ended. No rate was checked for a precursor of Mo, Ru or Hf, on a native oxide, or for any precursor on a layer.", "In r²SCAN+rVV10, 39 bound states moved by 0.02 eV on average (1% of the binding), and by 0.2 eV at most. The tops of 34 fastest reactions moved by 0.11 eV (11% of the barrier): four were lower by 0.1 to 0.5 eV, and three were higher, the worst by 0.8 and 1.2 eV. Once a slower reaction's top fell by 0.5 eV, which made it the fastest. Both searches share their potentials and their rules for sites, so they can miss the same path.", "Outside the rates, energies are electronic ones, extrapolated to no smearing, with no zero-point, thermal or entropy terms and no spin–orbit coupling. They hold for this slab and coverage, and the slab's size wasn't varied for this case.", "The face is one ideal slab, without steps, defects or impurities other than any that its description names, and it carries one such molecule in each cell.", "These are calculated steps on ideal slabs, and no forecast of whether or where a film grows, even where the methods agree. A rule that we built on such steps called 22 of 50 published cases of selective deposition rightly (44%), where always saying “no selectivity” gets 25.", "The SiOCH slab may not be in its lowest form. "], "doubts": ["This is one patch of 1.5 nm² of one glass, whose sites differ from each other and from other patches'. It has strained small rings, and hollows about 5 Å deep. Its methyls are all on top, where a real low-k film also has them inside, and often pores."], "binding": {"value": {"quantity": "adsorption energy, which is negative where it binds. With its sign turned it's the barrier to desorption, if none lies in the way of adsorption", "eV": {"r²SCAN+rVV10": -0.9, "HSE06-D3(BJ)": -0.93, "optB88-vdW": -1.05, "rev-vdW-DF2": -0.81, "ωB97M-V": -0.91}, "agreement": "The slab's 5 methods with dispersion agree on the sign, and span 0.24 eV, or 27% of r²SCAN+rVV10's value."}, "relaxed_poses_above_the_lowest_in_r²SCAN+rVV10_eV": "0.00, 0.01, 0.02, 0.03, 0.04, 0.14. These are the relaxations' own energies, before any search for a lower magnetic state.", "held_by": "1 hydrogen bond between its O and the face's H and 1 hydrogen bond between its H and the face's O", "shortest_distances_Å": {"its O to the face's H": 1.73, "its H to the face's O": 1.95}, "states": {"the surface alone": {"bonded_neighbours_Å": {"O56": "Si62 1.64, Si41 1.64", "H107": "O106 0.96"}, "bader_charges_e": {"O56": -1.68, "H107": 0.61}, "gap_eV": {"r²SCAN+rVV10": 6.29, "HSE06-D3(BJ)": 7.33}, "band_edges_from_the_vacuum_eV": {"r²SCAN+rVV10": {"highest_filled": -7.73, "lowest_empty": -1.43}, "HSE06-D3(BJ)": {"highest_filled": -8.57, "lowest_empty": -1.24}}, "dipole_e_Å": -0.13}, "the free molecule": {"bonded_neighbours_Å": {"O110": "C111 1.21", "H119": "O112 0.97"}, "bader_charges_e": {"O110": -1.22, "H119": 0.6}, "homo_lumo_gap_eV": {"r²SCAN+rVV10": 4.55, "HSE06-D3(BJ)": 5.33}}, "the bound molecule": {"bonded_neighbours_Å": {"O56": "Si62 1.66, Si41 1.66", "H107": "O106 0.98", "O110": "C111 1.22", "H119": "O112 0.98"}, "bader_charges_e": {"O56": -1.67, "H107": 0.65, "O110": -1.25, "H119": 0.63, "sum over the atoms from the gas": 0.02}, "gap_eV": {"r²SCAN+rVV10": 4.41, "HSE06-D3(BJ)": 5.2}, "dipole_e_Å": 0.02}}, "vibrations": {"method": "r²SCAN+rVV10, harmonic, with imaginary wavenumbers written as negative", "moving_atoms": "C7H7O3", "zero_point_energy_less_the_reactants_eV": 0.05, "wavenumbers_per_cm": [3521, 3333, 3196, 3191, 3180, 3174, 3159, 1716, 1640, 1618, 1523, 1481, 1414, 1378, 1343, 1250, 1198, 1184, 1140, 1104, 1049, 1030, 1022, 1015, 997, 957, 867, 864, 824, 798, 782, 716, 706, 679, 651, 629, 529, 500, 425, 414, 392, 352, 237, 181, 130, 89, 76, 64, 46, 43, 20]}, "positions_Å": "Si41 13.35 3.32 11.67; O56 13.76 4.57 12.69; Si62 13.21 6.13 12.76; O106 11.18 0.88 15.85; H107 12.04 1.32 15.69; O110 13.36 2.18 14.97; C111 14.43 2.47 15.48; O112 15.15 3.50 15.04; C113 15.04 1.73 16.60; C114 14.60 0.43 16.85; C115 15.16 -0.31 17.87; C116 16.14 0.26 18.68; C117 16.57 1.57 18.44; C118 16.02 2.30 17.40; H119 14.67 3.89 14.28; H120 13.83 -0.01 16.22; H121 14.84 -1.33 18.04; H122 16.58 -0.31 19.49; H123 17.32 2.02 19.08; H124 16.35 3.31 17.20"}, "reactions": [{"sort": "condensation of its O–H with the face's O–H group", "equation": "OH* + PhCOOH → C₇H₅O₂* + H₂O", "reacting_bonds": {"where_the_path's_search_began": "in place of an OH bonded to one Si, with the acid's other oxygen binding", "bonds_to_form": ["H119–O106", "Si71–O110"], "bonds_to_break": ["O112–H119", "Si71–O106"]}, "outcome": "One saddle was found on the path.", "values": [{"quantity": "barrier, from the bound molecule to the highest saddle", "eV": {"r²SCAN+rVV10": 1.03, "HSE06-D3(BJ)": 1.11, "optB88-vdW": 1.08, "rev-vdW-DF2": 1.03, "ωB97M-V": 1.02}, "agreement": "The slab's 5 methods with dispersion span 0.09 eV, or 9% of r²SCAN+rVV10's value."}, {"quantity": "energy of the highest saddle, from the reactants apart", "eV": {"r²SCAN+rVV10": 0.13, "HSE06-D3(BJ)": 0.17, "optB88-vdW": 0.03, "rev-vdW-DF2": 0.22, "ωB97M-V": 0.1}, "agreement": "The slab's 5 methods with dispersion agree on the sign, and span 0.19 eV, or 146% of r²SCAN+rVV10's value."}, {"quantity": "reaction energy with all the products on the surface, from the reactants apart", "eV": {"r²SCAN+rVV10": -0.53, "HSE06-D3(BJ)": -0.59, "optB88-vdW": -0.73, "rev-vdW-DF2": -0.47, "ωB97M-V": -0.58}, "agreement": "The slab's 5 methods with dispersion agree on the sign, and span 0.26 eV, or 49% of r²SCAN+rVV10's value."}, {"quantity": "reaction energy with the by-product in the gas, from the reactants apart", "eV": {"r²SCAN+rVV10": -0.04, "HSE06-D3(BJ)": -0.12, "optB88-vdW": -0.19, "rev-vdW-DF2": 0.0, "ωB97M-V": -0.11}, "agreement": "The slab's 5 methods with dispersion span 0.19 eV, about a value near zero."}, {"quantity": "desorption energy of the by-product, which includes the surface's relaxation afterwards, with no barrier searched for", "eV": {"r²SCAN+rVV10": 0.48, "HSE06-D3(BJ)": 0.47, "optB88-vdW": 0.54, "rev-vdW-DF2": 0.47, "ωB97M-V": 0.46}, "agreement": "The slab's 5 methods with dispersion agree on the sign, and span 0.08 eV, or 17% of r²SCAN+rVV10's value."}], "states": [{"state": "the path's start", "is": "a minimum", "energy_eV": -0.67, "lengths_Å": {"H119–O106": 1.78, "Si71–O110": 3.46, "O112–H119": 0.98, "Si71–O106": 1.64}, "bonded_neighbours_Å": {"Si71": "O78 1.61, O65 1.62, O66 1.63, O106 1.64", "O106": "H107 0.96, Si71 1.64", "O110": "C111 1.21", "O112": "H119 0.98, C111 1.34", "H119": "O112 0.98"}, "bader_charges_e": {"Si71": 3.36, "O106": -1.43, "O110": -1.23, "O112": -1.2, "H119": 0.64, "sum over the atoms from the gas": -0.02}, "gap_eV": {"r²SCAN+rVV10": 4.4, "HSE06-D3(BJ)": 5.4}, "dipole_e_Å": 0.01}, {"state": "the saddle", "is": "a saddle", "energy_eV": 0.13, "lengths_Å": {"H119–O106": 0.98, "Si71–O110": 1.68, "O112–H119": 1.79, "Si71–O106": 2.38}, "angles_deg": {"O112–H119–O106": 139, "Si71–O106–H119": 104, "O106–Si71–O110": 74}, "imaginary_wavenumber_per_cm": 135, "bonded_neighbours_Å": {"Si71": "O78 1.63, O65 1.64, O66 1.64, O110 1.68", "O106": "H107 0.96, H119 0.98", "O110": "C111 1.34, Si71 1.68", "O112": "C111 1.22", "H119": "O106 0.98"}, "bader_charges_e": {"Si71": 3.35, "O106": -1.22, "O110": -1.41, "O112": -1.22, "H119": 0.63}, "gap_eV": {"r²SCAN+rVV10": 4.38, "HSE06-D3(BJ)": 5.17}, "dipole_e_Å": 0.1}, {"state": "the path's end", "is": "a minimum", "energy_eV": -0.53, "lengths_Å": {"H119–O106": 0.97, "Si71–O110": 1.64, "O112–H119": 1.93, "Si71–O106": 5.97}, "bonded_neighbours_Å": {"Si71": "O78 1.60, O65 1.60, O66 1.64, O110 1.64", "O106": "H107 0.96, H119 0.97", "O110": "C111 1.36, Si71 1.64", "O112": "C111 1.21", "H119": "O106 0.97"}, "bader_charges_e": {"Si71": 3.36, "O106": -1.19, "O110": -1.42, "O112": -1.22, "H119": 0.61}, "gap_eV": {"r²SCAN+rVV10": 4.23, "HSE06-D3(BJ)": 5.02}, "dipole_e_Å": -0.06}, {"state": "the surface after the step", "is": "a minimum", "lengths_Å": {"Si71–O110": 1.64}, "bonded_neighbours_Å": {"Si71": "O78 1.60, O65 1.60, O66 1.64, O110 1.64", "O110": "C111 1.37, Si71 1.64", "O112": "C111 1.21"}, "bader_charges_e": {"Si71": 3.36, "O110": -1.42, "O112": -1.21}, "gap_eV": {"r²SCAN+rVV10": 4.33, "HSE06-D3(BJ)": 5.13}, "band_edges_from_the_vacuum_eV": {"r²SCAN+rVV10": {"highest_filled": -6.6, "lowest_empty": -2.27}, "HSE06-D3(BJ)": {"highest_filled": -7.02, "lowest_empty": -1.89}}, "dipole_e_Å": 0.07}, {"state": "the leaving gas", "is": "a molecule of H₂O", "lengths_Å": {"H119–O106": 0.96}, "bonded_neighbours_Å": {"O106": "H119 0.96, H107 0.96", "H119": "O106 0.96"}, "bader_charges_e": {"O106": -1.14, "H119": 0.57}, "homo_lumo_gap_eV": {"r²SCAN+rVV10": 7.22, "HSE06-D3(BJ)": 7.97}}], "vibrations_at_its_top": {"method": "r²SCAN+rVV10, harmonic, with imaginary wavenumbers written as negative", "moving_atoms": "C7H7O4Si", "zero_point_energy_less_the_reactants_eV": 0.02, "wavenumbers_per_cm": [3807, 3501, 3200, 3193, 3181, 3171, 3159, 1707, 1635, 1617, 1568, 1519, 1479, 1376, 1340, 1300, 1196, 1183, 1142, 1102, 1056, 1046, 1021, 1016, 1000, 962, 887, 865, 834, 771, 738, 708, 704, 679, 634, 629, 580, 505, 485, 470, 441, 424, 413, 371, 336, 309, 258, 246, 164, 147, 139, 117, 80, 52, 26, 17, -123]}, "positions_Å": {"the saddle": "O65 10.74 1.80 13.46; O66 10.60 -0.81 13.86; Si71 10.32 0.65 14.55; O78 8.76 1.09 14.73; O106 12.57 1.23 15.07; H107 13.19 1.54 14.39; O110 10.53 0.29 16.18; C111 11.22 -0.74 16.70; O112 12.35 -1.03 16.35; C113 10.47 -1.49 17.72; C114 9.21 -1.07 18.16; C115 8.52 -1.83 19.10; C116 9.07 -3.01 19.59; C117 10.33 -3.43 19.15; C118 11.03 -2.67 18.22; H119 12.93 0.43 15.49; H120 8.79 -0.16 17.76; H121 7.55 -1.50 19.44; H122 8.53 -3.60 20.31; H123 10.75 -4.35 19.53; H124 11.99 -2.98 17.85", "the surface after the step": "O65 10.70 1.84 13.41; O66 10.57 -0.79 13.86; Si71 10.29 0.71 14.47; O78 8.77 1.01 14.89; O110 11.20 0.82 15.83; C111 12.56 0.96 15.85; O112 13.12 1.79 15.18; C113 13.24 0.01 16.75; C114 12.56 -1.06 17.33; C115 13.25 -1.97 18.12; C116 14.62 -1.81 18.33; C117 15.29 -0.74 17.75; C118 14.61 0.17 16.95; H120 11.50 -1.18 17.16; H121 12.73 -2.81 18.55; H122 15.16 -2.52 18.93; H123 16.36 -0.62 17.89; H124 15.12 0.99 16.47"}}, {"sort": "scission of its O–H bond", "equation": "PhCOOH → C₇H₅O₂* + H*, by O–H scission, opening one of the face's Si–O bonds", "reacting_bonds": {"where_the_path's_search_began": "with the molecule's H brought to an O atom bonded to two Si, and its O to a Si atom bonded to one C and three O, across the bond between those", "bonds_to_form": ["H119–O70", "O110–Si72"], "bonds_to_break": ["O112–H119", "O70–Si72"]}, "outcome": "One saddle was found on the path.", "values": [{"quantity": "barrier, from the bound molecule to the highest saddle", "eV": {"r²SCAN+rVV10": 1.66, "HSE06-D3(BJ)": 1.76, "optB88-vdW": 1.71, "rev-vdW-DF2": 1.6, "ωB97M-V": 1.71}, "agreement": "The slab's 5 methods with dispersion span 0.16 eV, or 10% of r²SCAN+rVV10's value."}, {"quantity": "energy of the highest saddle, from the reactants apart", "eV": {"r²SCAN+rVV10": 0.76, "HSE06-D3(BJ)": 0.82, "optB88-vdW": 0.65, "rev-vdW-DF2": 0.79, "ωB97M-V": 0.8}, "agreement": "The slab's 5 methods with dispersion agree on the sign, and span 0.17 eV, or 22% of r²SCAN+rVV10's value."}, {"quantity": "reaction energy with all the products on the surface, from the reactants apart", "eV": {"r²SCAN+rVV10": 0.01, "HSE06-D3(BJ)": -0.04, "optB88-vdW": -0.16, "rev-vdW-DF2": 0.04, "ωB97M-V": -0.01}, "agreement": "The slab's 5 methods with dispersion disagree on the sign, and span 0.20 eV."}], "states": [{"state": "the saddle", "is": "a saddle", "energy_eV": 0.76, "lengths_Å": {"H119–O70": 1.01, "O110–Si72": 1.74, "O112–H119": 1.53, "O70–Si72": 2.27}, "angles_deg": {"O112–H119–O70": 158, "Si72–O70–H119": 102, "O70–Si72–O110": 78}, "imaginary_wavenumber_per_cm": 102, "bonded_neighbours_Å": {"O70": "H119 1.01, Si79 1.64, Si72 2.27", "Si72": "O108 1.64, O60 1.65, O110 1.74, O70 2.27, C102 1.87", "O110": "C111 1.31, Si72 1.74", "O112": "C111 1.23", "H119": "O70 1.01"}, "bader_charges_e": {"O70": -1.51, "Si72": 3.21, "O110": -1.41, "O112": -1.23, "H119": 0.65, "sum over the atoms from the gas": -0.17}, "gap_eV": {"r²SCAN+rVV10": 4.44, "HSE06-D3(BJ)": 5.22}, "dipole_e_Å": 0.26}, {"state": "the path's end", "is": "a minimum", "energy_eV": 0.01, "lengths_Å": {"H119–O70": 0.99, "O110–Si72": 1.69, "O112–H119": 1.64, "O70–Si72": 3.14}, "bonded_neighbours_Å": {"O70": "H119 0.99, Si79 1.61", "Si72": "O108 1.62, O60 1.63, O110 1.69, C102 1.84", "O110": "C111 1.33, Si72 1.69", "O112": "C111 1.22", "H119": "O70 0.99"}, "bader_charges_e": {"O70": -1.51, "Si72": 3.24, "O110": -1.43, "O112": -1.23, "H119": 0.67, "sum over the atoms from the gas": -0.17}, "gap_eV": {"r²SCAN+rVV10": 4.3, "HSE06-D3(BJ)": 5.08}, "dipole_e_Å": 0.1}]}], "rates": {"about": "Rates are by transition-state theory, from each named method's energies on r²SCAN+rVV10's structures, with a value for each temperature. The spread is the range of the methods' logarithms. rev-vdW-DF2 and optB88-vdW are close kin, so their agreement shows little. Gases are ideal, with their translation, rigid rotation, symmetry number and spin. Calculated vibrations are r²SCAN+rVV10's harmonic ones, of the whole molecule and of the surface's light atoms that it engages. A small imaginary one counts as real, and any under 50 cm⁻¹ is raised to that. Estimated vibrations come from a rule of ours, which turns a gas's rigid motions into soft vibrations and is fitted to calculated ones, so their prefactors are only typical ones. On 919 calculated states, most of them outside that fit, it misses the free energy's thermal part by 12% on average (about 13-fold in a rate at 280 °C), and by far more with bulky ligands, so it's shifted to match a like calculated state where there is one. Every site is taken to cover 0.2 nm², to match the calculated one, to ignore its neighbours and to trap each molecule that strikes it while it's empty. Desorption follows from that by detailed balance. “At once” marks a constant over kT/h, about 10¹³ s⁻¹, where this theory fails and no spread is given. A reaction's rate is how fast an unreacted site is converted for good, if that were its only reaction. A product can fall back until its by-product leaves, or until a further step uses it up, which is assumed to take a second. Only the time that a site spends unreacted is counted, so a rate can exceed that step's. The rate includes the wait for a molecule, so it can't exceed the collisions, and methods that all reach that limit may still differ on the barrier. Tunnelling, other conformers and a weakly bound molecule's free gliding are left out, so the spread isn't the whole error. These are single steps on an ideal face, and not rates of growth.", "celsius": [150, 250, 350, 450], "gas_pressure_Pa": 10, "log10_collisions_with_a_site_per_second": [4.4, 4.3, 4.3, 4.2], "the_whole_molecule": {"vibrations": "calculated", "entropy_of_adsorption_J_per_mol_K_at_250_C_and_1_bar": -190, "desorption": {"log10_prefactor_per_second_at_250_C": 18.0, "arrhenius_activation_energy_eV_at_250_C": {"r²SCAN+rVV10": 0.79, "rev-vdW-DF2": 0.71, "optB88-vdW": 0.95, "HSE06-D3(BJ)": 0.83, "ωB97M-V": 0.81}, "log10_rate_constant_per_second": {"r²SCAN+rVV10": [8.6, 10.4, 11.6, 12.5], "rev-vdW-DF2": [9.6, 11.2, 12.3, 13.1], "optB88-vdW": [6.7, 8.9, 10.3, 11.4], "HSE06-D3(BJ)": [8.1, 10.0, 11.3, 12.2], "ωB97M-V": [8.4, 10.2, 11.5, 12.3], "spread": [2.9, 2.3, 2.0, 1.7]}}, "log10_share_of_sites_taken_if_it_did_not_react": {"r²SCAN+rVV10": [-4.2, -6.1, -7.3, -8.2], "rev-vdW-DF2": [-5.2, -6.9, -8.0, -8.8], "optB88-vdW": [-2.4, -4.6, -6.1, -7.1], "HSE06-D3(BJ)": [-3.7, -5.7, -7.0, -7.9], "ωB97M-V": [-4.0, -5.9, -7.2, -8.1], "spread": [2.8, 2.3, 1.9, 1.7]}}, "reactions": [{"equation": "OH* + PhCOOH → C₇H₅O₂* + H₂O", "vibrations": "calculated", "over_its_transition_state_from_the_bound_molecule": {"log10_prefactor_per_second_at_250_C": 12.4, "arrhenius_activation_energy_eV_at_250_C": {"r²SCAN+rVV10": 1.02, "rev-vdW-DF2": 1.03, "optB88-vdW": 1.08, "HSE06-D3(BJ)": 1.1, "ωB97M-V": 1.02}, "log10_rate_constant_per_second": {"r²SCAN+rVV10": [0.2, 2.5, 4.1, 5.3], "rev-vdW-DF2": [0.2, 2.5, 4.1, 5.3], "optB88-vdW": [-0.4, 2.0, 3.7, 4.9], "HSE06-D3(BJ)": [-0.7, 1.8, 3.5, 4.7], "ωB97M-V": [0.3, 2.6, 4.2, 5.3], "spread": [1.0, 0.8, 0.7, 0.6]}}, "log10_reverse_rate_constant_per_second": {"r²SCAN+rVV10": [3.0, 4.5, 5.5, 6.2], "rev-vdW-DF2": [2.7, 4.2, 5.3, 6.0], "optB88-vdW": [1.8, 3.5, 4.7, 5.5], "HSE06-D3(BJ)": [1.7, 3.4, 4.6, 5.5], "ωB97M-V": [2.7, 4.2, 5.3, 6.0], "spread": [1.3, 1.1, 0.9, 0.7]}, "desorption_of_its_by_product": {"log10_prefactor_per_second_at_250_C": 14.5, "arrhenius_activation_energy_eV_at_250_C": {"r²SCAN+rVV10": 0.37, "rev-vdW-DF2": 0.35, "optB88-vdW": 0.42, "HSE06-D3(BJ)": 0.36, "ωB97M-V": 0.35}, "log10_rate_constant_per_second": {"r²SCAN+rVV10": [10.1, 11.0, 11.5, 11.9], "rev-vdW-DF2": [10.3, 11.2, 11.7, 12.0], "optB88-vdW": [9.5, 10.5, 11.1, 11.5], "HSE06-D3(BJ)": [10.2, 11.1, 11.6, 12.0], "ωB97M-V": [10.4, 11.2, 11.7, 12.1], "spread": [0.9, 0.7, 0.6, 0.6]}}, "log10_chance_that_a_colliding_molecule_reacts_before_it_leaves": {"r²SCAN+rVV10": [-8.3, -7.8, -7.5, -7.2], "rev-vdW-DF2": [-9.4, -8.7, -8.2, -7.8], "optB88-vdW": [-7.1, -6.8, -6.6, -6.5], "HSE06-D3(BJ)": [-8.8, -8.2, -7.8, -7.5], "ωB97M-V": [-8.0, -7.6, -7.3, -7.0], "spread": [2.3, 1.9, 1.6, 1.3]}, "log10_rate_per_site_per_second_if_it_were_the_only_reaction": {"r²SCAN+rVV10": [-4.0, -3.5, -3.2, -2.9], "rev-vdW-DF2": [-5.0, -4.4, -3.9, -3.5], "optB88-vdW": [-2.8, -2.5, -2.4, -2.2], "HSE06-D3(BJ)": [-4.5, -3.9, -3.5, -3.2], "ωB97M-V": [-3.7, -3.3, -3.0, -2.7], "spread": [2.2, 1.9, 1.5, 1.3]}}, {"equation": "PhCOOH → C₇H₅O₂* + H*, by O–H scission, opening one of the face's Si–O bonds", "note": "By r²SCAN+rVV10 at 150 °C its product mostly falls back, so its rate rests on the assumed further step, and would be higher if that is quicker.", "vibrations": "calculated and estimated", "over_its_transition_state_from_the_bound_molecule": {"log10_prefactor_per_second_at_250_C": 12.4, "log10_rate_constant_per_second": {"r²SCAN+rVV10": [-7.3, -3.6, -1.0, 0.9], "rev-vdW-DF2": [-6.6, -2.9, -0.5, 1.3], "optB88-vdW": [-7.9, -4.0, -1.4, 0.5], "HSE06-D3(BJ)": [-8.5, -4.5, -1.8, 0.2], "ωB97M-V": [-7.9, -4.0, -1.4, 0.5], "spread": [1.9, 1.6, 1.3, 1.1]}}, "log10_rate_per_site_per_second_if_it_were_the_only_reaction": {"r²SCAN+rVV10": [-15.0, -15.0, -14.9, -14.8], "rev-vdW-DF2": [-15.5, -15.3, -15.2, -15.1], "optB88-vdW": [-13.0, -13.3, -13.5, -13.7], "HSE06-D3(BJ)": [-14.5, -14.5, -14.5, -14.5], "ωB97M-V": [-14.8, -14.8, -14.7, -14.7], "spread": [2.5, 2.0, 1.7, 1.4]}}]}, "run_times": ["placing of the adsorbate's starts, by geometry alone: 5 s on 4 vCPUs (AMD EPYC).", "relaxations with a learned potential, and not DFT, 2 runs (124 atoms): 2 to 48 s each on one shared H100.", "anneals by molecular dynamics, and relaxations with a learned potential, and not DFT, 3 runs (121 to 124 atoms): 44 to 56 s each on one shared H100.", "search for poses with the learned potential PET-MAD-S 1.6.0 and D3 (124 atoms): 1,886 s on 16 vCPUs (Intel Xeon).", "r²SCAN+rVV10 relaxation, with the learned potential PET-MAD choosing the steps, 12 runs (109 to 124 atoms): 42 to 134 s each on 16 vCPUs (AMD EPYC, Intel Xeon).", "r²SCAN+rVV10 single point, with a search for lower electronic states, 13 runs (109 to 124 atoms): 48 to 420 s each on 16 vCPUs (AMD EPYC, Intel Xeon).", "r²SCAN+rVV10 relaxation of a molecule in the DFT code, with the learned potential PET-MAD choosing the steps, 2 runs (3 to 15 atoms): 13 to 28 s each on 8 vCPUs (AMD EPYC).", "r²SCAN+rVV10 single point of a molecule in the DFT code, with a search for lower electronic states, 2 runs (3 to 15 atoms): 16 to 114 s each on 8 vCPUs (AMD EPYC, Intel Xeon).", "search for the step's paths with the learned potential PET-MAD and D3(BJ), 2 runs (124 atoms): 5,650 to 6,819 s each on 16 vCPUs (AMD EPYC).", "first guesses at the step's saddles with the learned potential PET-MAD and D3(BJ), 2 runs (124 atoms): 496 to 801 s each on 16 vCPUs (AMD EPYC, Intel Xeon).", "searches for saddles and their ends with a learned potential, and not DFT, 6 runs (124 atoms): 35 to 322 s each on one shared H100.", "turning groups about their bonds, with no energies, 2 runs: 3 s each on 4 vCPUs (AMD EPYC).", "checks of the proposed structures with the learned potential PET-MAD and D3(BJ), 2 runs (124 atoms): 156 to 163 s each on 8 vCPUs (AMD EPYC).", "r²SCAN+rVV10 search for saddles and their ends in the DFT code, with the learned potential PET-MAD choosing the steps, 2 runs (124 atoms): 560 to 786 s each on 32 vCPUs (AMD EPYC).", "rev-vdW-DF2 single point of a molecule in the DFT code, with a search for lower electronic states, 2 runs (3 to 15 atoms): 11 to 95 s each on 8 vCPUs (AMD EPYC, Intel Xeon).", "optB88-vdW single point of a molecule in the DFT code, with a search for lower electronic states, 2 runs (3 to 15 atoms): 11 to 98 s each on 8 vCPUs (AMD EPYC, Intel Xeon).", "HSE06-D3(BJ) single point of a molecule in the DFT code, with a search for lower electronic states, 2 runs (3 to 15 atoms): 11 to 32 s each on 8 vCPUs (AMD EPYC).", "ωB97M-V single point of a molecule in the DFT code, with a search for lower electronic states, 2 runs (3 to 15 atoms): 34 to 119 s each on 8 vCPUs (AMD EPYC).", "rev-vdW-DF2 single point, with a search for lower electronic states, 2 runs (109 to 124 atoms): 34 to 64 s each on 16 vCPUs (AMD EPYC).", "optB88-vdW single point, with a search for lower electronic states, 2 runs (109 to 124 atoms): 43 to 51 s each on 16 vCPUs (AMD EPYC).", "HSE06-D3(BJ) single point, with a search for lower electronic states (109 atoms): 16 s on one H200.", "ωB97M-V single point, with a search for lower electronic states (109 atoms): 32 s on one H200.", "rev-vdW-DF2 single points on 4 structures in the DFT code, with a search for lower electronic states (124 atoms): 214 s on 16 vCPUs (AMD EPYC).", "optB88-vdW single points on 4 structures in the DFT code, with a search for lower electronic states (124 atoms): 202 s on 16 vCPUs (AMD EPYC).", "HSE06-D3(BJ) single points on 4 structures in the DFT code, with a search for lower electronic states (124 atoms): 1,071 s on 16 vCPUs (Intel Xeon).", "ωB97M-V single points on 4 structures in the DFT code, with a search for lower electronic states (124 atoms): 4,157 s on 16 vCPUs (AMD EPYC).", "rev-vdW-DF2 single points on 3 structures in the DFT code, with a search for lower electronic states (124 atoms): 435 s on 16 vCPUs (Intel Xeon).", "optB88-vdW single points on 3 structures in the DFT code, with a search for lower electronic states (124 atoms): 416 s on 16 vCPUs (Intel Xeon).", "HSE06-D3(BJ) single points on 3 structures in the DFT code, with a search for lower electronic states (124 atoms): 1,674 s on 16 vCPUs (Intel Xeon).", "ωB97M-V single points on 3 structures in the DFT code, with a search for lower electronic states (124 atoms): 2,313 s on 16 vCPUs (AMD EPYC).", "r²SCAN+rVV10 force constants by finite differences in the DFT code, 11 runs (109 to 124 atoms): 130 to 1,792 s each on 16 vCPUs (AMD EPYC, Intel Xeon).", "r²SCAN+rVV10 force constants by finite differences in the DFT code, 2 runs (3 to 15 atoms): 52 to 1,093 s each on 8 vCPUs (Intel Xeon).", "HSE06-D3(BJ) single point, with a search for lower electronic states (124 atoms): 149 s on 16 vCPUs (AMD EPYC).", "ωB97M-V single point, with a search for lower electronic states (124 atoms): 706 s on 16 vCPUs (AMD EPYC)."]}